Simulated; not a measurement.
{"formula": "LiSrAl3N4", "space_group": "P-1", "property": "relaxed structure and ground state", "method": {"name": "PBE0", "program": "dft", "in_general": "The crystal is relaxed with density functional theory in a plane-wave PAW code, using PBE0, a hybrid functional with a quarter of exact exchange, with spin. DFT starts from a learned potential's guess (PET-MAD or PET-OMat) where that lies near the starting structure, and from the starting structure too where the guess goes far. A few collinear magnetic orders are tried wherever a moment survives, and the relaxation keeps the starting symmetry unless such an order lowers it. All this is at 0 K, for perfectly ordered crystals, without zero-point energy, spin–orbit coupling, a Hubbard U or long-range dispersion forces. Here r²SCAN relaxes each crystal first and searches its magnetic orders. PBE0 then relaxes it again on a coarser k-mesh, and its energy is corrected to the usual mesh by the change that r²SCAN shows between the two. In HSE06, where we tested it, that leaves an error of about 2 meV per atom in an insulator, and up to 20 in a metal. Where both functionals give a crystal no moments and a gap of over 0.15 eV, and r²SCAN shows that the coarser mesh displaces its structure, that is corrected in the same way.", "caveats": ["Here k is in the reciprocal axes of the conventional cell. PBE0 is meant for wide gaps. In our tests, those that it put under 5 eV were 0.5 eV too wide on average, though ZnO's and AgCl's were a little too narrow."]}, "structure": {"cell": {"a": 5.827, "b": 7.46, "c": 9.9, "alpha": 83.62, "beta": 76.82, "gamma": 79.59}, "sites": [["Li", "2i", 0.0319, 0.1744, 0.3876], ["Li", "2i", 0.2909, 0.3198, 0.8553], ["Sr", "2i", 0.4764, 0.1162, 0.1284], ["Sr", "2i", 0.4955, 0.3658, 0.3731], ["Al", "2i", 0.031, 0.9389, 0.1244], ["Al", "2i", 0.0522, 0.4542, 0.6235], ["Al", "2i", 0.0634, 0.7034, 0.867], ["Al", "2i", 0.3215, 0.0567, 0.6003], ["Al", "2i", 0.3252, 0.5596, 0.1019], ["Al", "2i", 0.3317, 0.7916, 0.3525], ["N", "2i", 0.1149, 0.4168, 0.2203], ["N", "2i", 0.1267, 0.145, 0.9957], ["N", "2i", 0.1507, 0.6324, 0.4718], ["N", "2i", 0.1587, 0.9092, 0.7387], ["N", "2i", 0.3019, 0.7908, 0.1675], ["N", "2i", 0.3308, 0.295, 0.644], ["N", "2i", 0.3374, 0.0231, 0.4116], ["N", "2i", 0.3486, 0.5685, 0.9075]], "relaxed_in": "PBE0", "starting_structure": "a calculated one from the Materials Project", "before_relaxation": {"space_group": "P-1", "cell": {"a": 5.885, "b": 7.531, "c": 9.998, "alpha": 83.58, "beta": 76.82, "gamma": 79.55}, "sites": [["Li", "2i", 0.0327, 0.1745, 0.3875], ["Li", "2i", 0.2906, 0.3201, 0.8559], ["Sr", "2i", 0.4762, 0.1165, 0.1283], ["Sr", "2i", 0.4975, 0.3653, 0.3737], ["Al", "2i", 0.0309, 0.9382, 0.1246], ["Al", "2i", 0.052, 0.4543, 0.6234], ["Al", "2i", 0.0642, 0.7037, 0.867], ["Al", "2i", 0.3211, 0.0572, 0.6], ["Al", "2i", 0.3244, 0.559, 0.1023], ["Al", "2i", 0.3319, 0.7915, 0.3521], ["N", "2i", 0.1137, 0.4163, 0.2202], ["N", "2i", 0.1263, 0.1449, 0.9961], ["N", "2i", 0.1512, 0.6319, 0.4711], ["N", "2i", 0.1591, 0.9097, 0.7389], ["N", "2i", 0.302, 0.7906, 0.1673], ["N", "2i", 0.3308, 0.2953, 0.644], ["N", "2i", 0.338, 0.0226, 0.4116], ["N", "2i", 0.3492, 0.5691, 0.9077]]}}, "values": {"volume_Å3_per_atom": 11.42, "density_g_per_cm3": 3.74, "formation_energy_eV_per_atom": -1.253, "band_gap_eV": 4.83, "least_direct_gap_eV": 5.13, "magnetic_order": "none"}, "notes_on_the_results": {"notes": ["Relaxed LiSrAl₃N₄: space group P-1, 36 atoms in the primitive cell, 11.42 Å³ per atom, 3.74 g/cm³", "Neighbours: Li1 and Li2 have 4 N (3 at 1.98 to 2.09 and 1 at 2.33 to 2.35 Å) [LiN₄, with angles of 88 to 122°]. Sr1 and Sr2 have 8 N at 2.63 to 2.98 Å [SrN₈ cube; more N from 3.53 Å]. Al1 and Al4 have 4 N at 1.85 to 1.96 Å and 2 Al at 2.61 to 2.64 Å [AlN₄, with angles of 94 to 119°]. Al2, Al3, Al5 and Al6 have 4 N at 1.87 to 1.96 Å and 1 Al at 2.62 to 2.64 Å [AlN₄, with angles of 93 to 119°]. N1 and N5 have 3 Al at 1.86 to 1.89 Å, 1 Li at 2.33 to 2.35 Å and 2 Sr at 2.75 to 2.98 Å. N2, N3, N4, N6, N7 and N8 have 3 Al at 1.85 to 1.96 Å, 1 Li at 1.98 to 2.09 Å and 2 Sr at 2.63 to 2.87 Å. The shortest Li–Al distance is 2.69 Å, Sr–Al 3.09 Å, Sr–Sr 3.17 Å, Li–Sr 3.21 Å and Li–Li 3.25 Å.", "Formation energy: −1.253 eV per atom, from bcc Li (space group Im-3m), fcc Sr (space group Fm-3m), fcc Al (space group Fm-3m) and N₂ molecules.", "Magnetism: no moments.", "r²SCAN had relaxed the crystal to 11.48 Å³ per atom.", "Band gap (PBE0): 4.83 eV, indirect, from a point near k = (0.13, 0.33, 0.5) to the zone-boundary point k = (0.5, 0.5, 0.5). The least direct gap is 5.13 eV, at a point near k = (0.22, 0.4, 0.54). On this structure r²SCAN's gap is 3.46 eV, and its least direct gap is 3.66 eV. Here k is in the reciprocal axes of the conventional cell. PBE0 is meant for wide gaps. In our tests, those that it put under 5 eV were 0.5 eV too wide on average, though ZnO's and AgCl's were a little too narrow."]}, "run_times": {"this_calculation": ["The learned potential PET-MAD, first guess at the structure, which DFT may not use (36 atoms): 16 s on 4 vCPUs (AMD EPYC).", "r²SCAN single point, 2 runs (36 atoms): 10 s (12 k-points) and 25 s (24 k-points, spin-polarised) on 4 vCPUs (Intel Xeon).", "r²SCAN single point, 2 runs (36 atoms): 14 s (108 k-points) and 23 s (100 k-points) on 16 vCPUs.", "r²SCAN relaxation (36 atoms, 24 k-points, 5 steps): 12 s on 16 vCPUs (AMD EPYC).", "PBE0 relaxation (36 atoms, 12 k-points, 4 steps): 74 s on 16 vCPUs (AMD EPYC).", "r²SCAN single point with band energies, 3 runs (36 atoms, 30 k-points): from 13 s (bands at 66 k-points) to 41 s (bands at 30 k-points) on 16 vCPUs, summing to 88 s.", "PBE0 single point with band energies (36 atoms, 18 k-points, bands at 3 k-points): 34 s on 16 vCPUs (AMD EPYC).", "Together these used 69 vCPU-minutes."]}}